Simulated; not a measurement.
{"formula": "Ti2AgN", "space_group": "Pmmn", "property": "Bader charges", "method": {"name": "r²SCAN, with Bader's analysis of the density", "program": "our DFT code", "known_error": "In our tests on over 100 crystals, our DFT code's and VASP's mean charges of an element differed by 0.01 e in the median, and by about 0.3 e at most, in perchlorates, where our DFT code's match a calculation with all the electrons."}, "notes": ["Sites are numbered by element in the order of the structure's list, and are given only where an element's atoms differ by 0.05 e or more.", "A Bader charge is not an oxidation state: in a salt it's usually smaller, and in an alloy it also counts how the atoms share the space.", "Our own script averages the atoms' charges, and gives any maximum of the density on a bond between two like atoms of a non-metal or metalloid to those atoms.", "Electrons between the atoms, as in an electride, count as an atom's unless the density has a maximum there."], "values": {"mean_charges_e": {"Ti": 1.37, "Ag": -0.78, "N": -1.95}, "charges_of_unlike_sites_e": {"Ti1": 1.34, "Ti2": 1.39}, "mean_basin_volumes_Å3": {"Ti": 10.6, "Ag": 21.1, "N": 11.3}}, "structure": {"origin_choice": 2, "cell": {"a": 3.015, "b": 4.098, "c": 8.688}, "sites": [["Ti", "2a", 0.25, 0.25, 0.0718], ["Ti", "2a", 0.25, 0.25, 0.745], ["Ag", "2a", 0.25, 0.25, 0.4165], ["N", "2b", 0.25, 0.75, 0.0967]], "relaxed_in": "r²SCAN", "starting_structure": "a calculated one from the Alexandria database"}, "ground_state": {"method": "r²SCAN", "program": "our DFT code", "energy_above_hull_meV_per_atom": 36, "magnetic_order": "none"}, "run_times": {"this_property": ["Our DFT code, r²SCAN single point with Bader charges (8 atoms, 792 k-points): 25 s on 4 vCPUs (AMD EPYC)."]}}